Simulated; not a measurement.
{"property": "capture of carriers at a defect's level", "host": "monoclinic ZrO₂", "formula": "ZrO2", "space_group": "P2_1/c", "defect": "Au on a site of Zr", "symbol": "Au_Zr", "level": "(-2/-3)", "method": "Every value is calculated by DFT, and not measured, in our plane-wave PAW DFT code. Each is under its method's name: the screened hybrid HSE06; DD-r²SCAN, which is r²SCAN with a share of 1/ε∞ = 0.206 of unscreened exact exchange; the middle-range hybrid HISS; or plain r²SCAN, whose gap is too narrow. The cell has 144 sites, on r²SCAN's lattice, with one mean-value k-point and smooth cutoffs centred on 510 eV (HSE06 and HISS) and 540 eV (DD-r²SCAN and r²SCAN). Each charge's start came from a search of many sites, shapes and spins in r²SCAN and HSE06. HSE06 relaxed those starts. To find two states that a downhill path joins, one charge's structure is then given the other charge and relaxed. Each method relaxed both states at those spins, and followed each along the line through the minima, with closed shells kept unpolarised. Lower electronic states were searched for at both minima's structures, and not at the other points. The points take a looser SCF tolerance than the default, which moved a test's energy by under 0.2 meV. Where the carrier leaves its orbital on the defect, the difference of the two curves is extended as a straight line. Levels have Kumagai and Oba's correction (Phys. Rev. B 89, 195205), and count from that method's own band edges. The ions beyond the cell are added, as a second vibration that a point charge displaces, to the relaxation energies, Huang–Rhys factors, light, barriers and cross-sections. Cross-sections follow Alkauskas, Yan and Van de Walle (Phys. Rev. B 90, 075202), on each method's anharmonic curves. All take HSE06's electron–phonon coupling with the bands within 26 meV of the edge, uncorrected for the cell's charge, and a point charge's Sommerfeld factor at HSE06's harmonic mean mass. That analysis is by our own code. There is no spin–orbit coupling, dispersion term, vibrational entropy or narrowing of the gap by vibrations.", "lab_check": {"result": "This kind missed most of the marks that were set before it was compared with measurements. Only its levels passed. The figures are HSE06's, mostly for Si, Ge and GaN, and no gate oxide or silicon nitride was checked.", "levels": "Passed in HSE06 and DD-r²SCAN, and missed in the other two. 55 of 57 were found, and missed by 0.13 eV on average (10% of the gap), and by up to 0.67. DD-r²SCAN's missed by 0.13, HISS's by 0.18 and r²SCAN's by 0.28. Differences within a host missed by 0.14 eV, which is 90% of their mean size, though those over 0.2 eV had the right sign in 93% of pairs. The only three in oxides (Ga₂O₃ and ZnO) were all about 0.4 eV too shallow (34 to 71% of their depth). HSE06's gaps of GaN and AlN are 8% too narrow, and the other hybrids' 5 to 16% too wide. Oxides' gaps may be further off.", "relaxation_energies": "Missed. 20 were too large by 0.17 eV on average (53% of the measured mean), as an offset and not a factor, and the other hybrids' were larger still. In GaN about 0.07 eV of that comes from how the measured ones are defined. Changes within a host were good to 28%, and those over 0.1 eV had the right sign in 96% of pairs. Ten phonon energies were 37% too low, largely as they leave out the ions beyond the cell.", "light": "Missed. All 16 energies were too low, by 0.45 eV on average (17%; DD-r²SCAN's missed by 12% and HISS's by 11%) and by up to 1.3 in ZnO, though changes over 0.2 eV within a host all had the right sign. Ten widths in GaN were within 11% on average, but their order was unreliable.", "cross_sections": "Missed badly. 30 of 44 got a value. The 16 that release under three times their relaxation energy were off by a median factor of 10, and by up to 10⁵. The other 14 were off by a median factor of about 6,000, and by up to 10¹⁰ or more, nearly all too low, as were all 7 at attractive centres.", "barriers": "Missed. The cross-sections' own had a value for only 11, which missed by 0.02 eV on average, or as much as their size. Of the 16 classical barriers on the curves, 8 were under 0.1 eV, and the rest were 0.12 to 2.3 eV. So a high barrier or a small cross-section here doesn't show that the real capture is slow."}, "known_error": "A random sample, of 69 levels of 25 defects, was repeated in HSE06 in a cell about twice as large, at one k-point. In gaps over 2 eV the levels moved by 0.3% of the gap on average, the relaxation energies by 1.5% of their mean and the barriers by 5% of theirs. In narrower gaps those were 1.3%, 7% and 27%, the last mostly in a few cases. Cross-sections typically moved under twofold, but at worst by over 10⁵ (in Ge). By the later, fuller set of those repeats, about one in nine distances between the minima, and one in seven Huang–Rhys factors, moved by 10% or more. Searching 26 crossings in all coordinates changed their barriers by about 20% of their mean, and lowered 5 by over 0.1 eV. In a small cell, VASP's HSE06 repeated 172 sums of the two relaxation energies to 0.3% of their mean in the wider gaps, and to 0.5% in the narrower. In one more it ended in another electronic state, and was 55% higher. A barrier that rests on an extended curve is rough. Searching 47 defects again, with three times the random moves, found a state that was over 0.1 eV lower at 5 of their 154 stable charges (3%), all in oxides.", "definitions": "Q is the mass-weighted distance along the straight line from the higher charge's minimum (x = 0) to the lower's (x = 1). A charge's relaxation energy is its energy at the other's structure above its own minimum. Its phonon energy is from the cell's curvature along Q about that minimum, and its Huang–Rhys factor counts the phonons in its relaxation. A barrier on the curves is the least classical energy at which the two states meet, with the carrier at its band's edge. Tunnelling or a crossing off the line can make a real activation energy far lower, and a repulsive centre's field adds to it. Marcus's is (released − λ)²/4λ, for the mean relaxation energy λ, where the two are within twofold. A capture is inverted if it releases more than the final charge's relaxation energy. Light's energies are vertical ones, between the level and that band's edge. They're given where they lie in the gap and both charges keep the carrier on the defect, and don't show that it glows. A width is at half height, for a Gaussian. It takes one vibration along the line for all those in the cell, and so is narrower than they would give wherever soft and stiff ones both take part. A cross-section is for direct capture by many phonons alone, into one final structure, and is the coefficient over √(3kT/m), with the density-of-states mass. It leaves out capture through excited or hydrogen-like states, other vibrations, Auger capture and light, so a real one can be far larger. The carrier is taken to be in its band, though many oxides trap holes by themselves. A host's atom between the sites, with an empty site beside it, has sometimes just swung aside by about 1 Å, with its bonds whole. A small v is a vacancy.", "notes_with_values_in_HSE06_unless_they_name_another_method": ["In this host HSE06 traps a hole with no defect, about 0.18 eV from its band's edge. So a defect binds one only by as much as its level is deeper than that.", "Some of these results are doubtful; see the notes after them."], "band_gap_eV": {"HSE06": 5.29, "DD-r²SCAN": 6.01, "HISS": 6.14, "r²SCAN": 4.15}, "level_above_valence_band_eV": {"HSE06": 3.64, "DD-r²SCAN": 4.09, "HISS": 4.36, "r²SCAN": 2.99}, "distance_between_the_minima_u½Å": {"HSE06": 4.75, "DD-r²SCAN": 4.73, "HISS": 4.57, "r²SCAN": 4.94}, "longest_move_of_an_atom_Å": {"HSE06": 0.38, "DD-r²SCAN": 0.4, "HISS": 0.39, "r²SCAN": 0.39}, "part_of_each_relaxation_energy_from_ions_beyond_the_cell_eV": 0.27, "states": [{"charge": -2, "net_spin_μB": 1, "structure_in_HSE06": "One Au lies 0.69 Å from a 7-fold site of Zr, with 4 O at 2.06 to 2.22 Å.", "relaxation_energy_eV": {"HSE06": 1.47, "DD-r²SCAN": 1.53, "HISS": 1.6, "r²SCAN": 1.39}, "phonon_energy_meV": {"HSE06": 23, "DD-r²SCAN": 24, "HISS": 25, "r²SCAN": 22}, "Huang_Rhys_factor": {"HSE06": 55.0, "DD-r²SCAN": 56.0, "HISS": 56.0, "r²SCAN": 55.0}}, {"charge": -3, "net_spin_μB": 0, "structure_in_HSE06": "One Au lies 0.96 Å from a 7-fold site of Zr, with 3 O at 2.03 to 2.28 Å.", "relaxation_energy_eV": {"HSE06": 1.32, "DD-r²SCAN": 1.34, "HISS": 1.44, "r²SCAN": 1.14}, "phonon_energy_meV": {"HSE06": 21, "DD-r²SCAN": 22, "HISS": 23, "r²SCAN": 20}, "Huang_Rhys_factor": {"HSE06": 52.0, "DD-r²SCAN": 53.0, "HISS": 54.0, "r²SCAN": 47.0}}], "electron_capture": {"reaction": "Au_Zr(-2) + e⁻ → Au_Zr(-3)", "centre": "repulsive", "energy_released_eV": {"HSE06": 1.65, "DD-r²SCAN": 1.92, "HISS": 1.77, "r²SCAN": 1.17}, "barrier_on_the_curves_eV": {"HSE06": 0.03, "HISS": 0.03, "r²SCAN": 0.0}, "Marcus's_barrier_eV": {"HSE06": 0.01, "DD-r²SCAN": 0.04, "HISS": 0.01, "r²SCAN": 0.0}, "emitted_light_eV": {"HSE06": 0.33, "DD-r²SCAN": 0.58, "HISS": 0.34}, "its_width_at_0_K_eV": {"DD-r²SCAN": 0.46}, "absorbed_light_that_frees_the_carrier_eV": {"HSE06": 3.12, "DD-r²SCAN": 3.46, "HISS": 3.37, "r²SCAN": 2.55}, "doubts_on_the_cross_section": "With the coupling at Au_Zr(-2) instead, HSE06 gives 2.8e-20 cm².", "direct_multiphonon_cross_section_at_300_K_cm²": {"HSE06": 7.6e-18, "DD-r²SCAN": 1.2e-18, "HISS": 7.2e-18, "r²SCAN": 2.2e-17}, "its_range_among_the_hybrids_in_decades": 0.8, "in_HSE06": {"coupling_eV_per_u½Å": 0.027, "coupling_taken_at": "Au_Zr(-3)", "Sommerfeld_factor_at_300_K": 0.00028, "coefficient_at_300_K_cm³_per_s": 5.1e-11, "cross_section_cm²": {"150 K": 5.1e-19, "450 K": 2.7e-17}, "its_activation_energy_near_300_K_eV": 0.09}}, "hole_capture": {"reaction": "Au_Zr(-3) + h⁺ → Au_Zr(-2)", "centre": "attractive", "energy_released_eV": {"HSE06": 3.64, "DD-r²SCAN": 4.09, "HISS": 4.36, "r²SCAN": 2.99}, "barrier_rests_on_an_extended_curve_in": "HSE06 and DD-r²SCAN", "Marcus's_barrier_eV": {"HSE06": 0.91, "DD-r²SCAN": 1.22, "HISS": 1.33, "r²SCAN": 0.59}, "emitted_light_eV": {"HSE06": 2.17, "DD-r²SCAN": 2.55, "HISS": 2.76, "r²SCAN": 1.6}, "its_width_at_0_K_eV": {"HSE06": 0.5, "DD-r²SCAN": 0.51, "HISS": 0.52, "r²SCAN": 0.48}, "absorbed_light_that_frees_the_carrier_eV": {"HSE06": 4.96, "DD-r²SCAN": 5.43, "HISS": 5.8, "r²SCAN": 4.13}, "doubts_on_the_cross_section": "An attractive centre often captures much faster through its hydrogen-like states.", "direct_multiphonon_cross_section_at_300_K_cm²": {"HSE06": 2.6e-23, "DD-r²SCAN": "under 1e-24", "HISS": "under 1e-24", "r²SCAN": 3.8e-19}, "in_HSE06": {"coupling_eV_per_u½Å": 0.019, "coupling_taken_at": "Au_Zr(-2)", "Sommerfeld_factor_at_300_K": 39.0, "coefficient_at_300_K_cm³_per_s": 1.7e-16, "cross_section_cm²": {"150 K": "under 1e-24", "450 K": 6.4e-22}, "its_activation_energy_near_300_K_eV": 0.18}}, "agreement_between_methods": {"the_level_lies": {"in the gap's upper half": "HSE06, DD-r²SCAN, HISS and r²SCAN"}, "the_lower_barrier_on_the_curves_is": {"the electron's": "HSE06, DD-r²SCAN, HISS and r²SCAN"}, "the_electron's_capture_is": {"inverted": "HSE06, DD-r²SCAN, HISS and r²SCAN"}, "the_hole's_capture_is": {"inverted": "HSE06, DD-r²SCAN, HISS and r²SCAN"}, "range_of_λ_among_the_hybrids_as_percent_of_its_mean": 9}, "atoms_in_HSE06": {"orbital_that_takes_the_carrier": "By Löwdin's projections at x = 0.5 and one k-point, which can make like atoms differ, it has 50% on Au1 (mostly d), 12% on O4 (mostly p), 11% on O2 (mostly p), 6% on O1 (mostly p) and 5% on O3 (mostly p), and 1% on the half of the atoms that is furthest from the defect.", "bonds_and_near_distances_that_change_most_Å_from_-2_to_-3": ["O4–Au1 2.223 → 2.647", "O2–Au1 2.084 → 2.282", "O4–Zr2 2.220 → 2.079", "Zr1–O2 2.089 → 2.011", "Zr3–O2 1.998 → 1.927", "O5–Zr3 2.284 → 2.349"], "columns": "atom | place at x = 0, in Å from the defect's middle | move to x = 1, in Å | moments at x = 0 and 1, in μB | Bader charges likewise", "nearest_atoms": ["Au1 | 0.00 0.00 0.00 | -0.17 0.07 0.19 | 0.54 0.00 | 0.97 0.52", "O2 | -1.56 1.03 -0.92 | 0.04 0.30 -0.23 | 0.10 0.00 | -1.22 -1.26", "O3 | 1.07 1.57 0.88 | 0.01 -0.01 0.03 | 0.07 0.00 | -1.28 -1.29", "O4 | 1.51 -1.20 1.11 | 0.23 -0.22 0.15 | 0.12 0.00 | -1.29 -1.35", "Zr1 | -2.11 0.33 -2.81 | 0.01 0.04 -0.01 | 0.00 0.00 | 2.71 2.71", "Zr2 | 2.49 -2.65 -0.24 | 0.01 0.00 0.01 | 0.01 0.00 | 2.73 2.72", "Zr3 | -2.64 2.54 -0.19 | -0.01 0.03 -0.02 | 0.01 0.00 | 2.71 2.69", "O5 | -3.82 1.48 -1.84 | -0.09 -0.01 -0.02 | 0.01 0.00 | -1.40 -1.40"]}, "curves_in_HSE06": {"columns": "x | Q in u½Å | the cell's energy in eV above its own minimum, of Au_Zr(-2) | of Au_Zr(-3). Brackets mark a point that the curve leaves out, as one charge's electrons are changing their state there or before it, and a dash one that wasn't obtained.", "points": ["-1.13 | -5.35 | 2.636 | (4.740)", "-0.87 | -4.13 | 1.438 | 3.455", "-0.61 | -2.88 | 0.635 | 2.483", "-0.32 | -1.53 | 0.165 | 1.717", "0.00 | 0.00 | 0.000 | 1.046", "0.25 | 1.19 | 0.085 | 0.623", "0.50 | 2.38 | 0.326 | 0.291", "0.75 | 3.56 | 0.705 | 0.075", "1.00 | 4.75 | 1.203 | 0.000", "1.34 | 6.38 | 2.043 | 0.146", "1.70 | 8.06 | 3.046 | 0.596", "2.07 | 9.84 | (4.234) | 1.390", "2.48 | 11.77 | (5.642) | 2.589"]}, "host_crystal": {"primitive_cell_Å": ["5.1534 0.0000 -0.0098", "0.0000 5.2249 0.0000", "-0.8617 0.0000 5.2606"], "supercell_matrix": [[-1, -2, -1], [1, -2, 1], [-2, 1, 1]], "nearest_image_Å": 12.5, "means_over_directions_in_r²SCAN": {"optical_permittivity": 4.86, "static_permittivity": 20.1, "mean_longitudinal_optical_phonon_meV": 87}, "masses_of_one_band_and_valley_in_HSE06": {"electron": {"density_of_states": 3.1, "harmonic_mean": 1.4}, "hole": {"density_of_states": 3.3, "harmonic_mean": 2.6}}}, "notes_on_the_results": {"notes_with_values_in_HSE06_unless_they_name_another_method": ["This Au_Zr(-3) lies 0.27 eV above the lowest that was found at that charge, and so is metastable. The level between the two charges' lowest states is at 3.37 eV from the valence band's edge."]}, "run_times": ["HSE06 relaxation and search for lower electronic states in our DFT code, 4 runs (144 atoms): 23 to 38 s each on one H100.", "HSE06 in our DFT code: both charges' relaxations, the points of both curves, and the searches for lower electronic states (144 atoms): 182 s on one H100.", "HSE06 relaxation of the perfect supercell, and band edges in the primitive cell, in our DFT code (144 atoms): 16 s on one H200.", "HSE06 electron–phonon couplings with the band edges in our DFT code (144 atoms): 125 s on one H100.", "DD-r²SCAN in our DFT code: both charges' relaxations, the points of both curves, and the searches for lower electronic states (144 atoms): 220 s on one H100.", "DD-r²SCAN relaxation of the perfect supercell, and band edges in the primitive cell, in our DFT code (144 atoms): 24 s on one H200.", "HISS in our DFT code: both charges' relaxations, the points of both curves, and the searches for lower electronic states (144 atoms): 226 s on one H100.", "HISS relaxation of the perfect supercell, and band edges in the primitive cell, in our DFT code (144 atoms): 33 s on one H200.", "r²SCAN in our DFT code: both charges' relaxations, the points of both curves, and the searches for lower electronic states (144 atoms): 736 s on 32 vCPUs (AMD EPYC 9755).", "r²SCAN relaxation of the perfect supercell, and band edges in the primitive cell, in our DFT code (144 atoms): 12 s on 32 vCPUs (AMD EPYC)."]}